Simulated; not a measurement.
{"formula": "LiCmOSe", "space_group": "P4/nmm", "property": "refractive index and optical absorption", "method": {"name": "r²SCAN by independent particles, moved to HSE06's gap, without excitons, local fields, phonons or spin–orbit coupling", "program": "dft", "known_error": "We have no test on magnets, and in our tests on 54 other crystals with direct gaps over 1.2 eV, it missed the refractive index measured below the gap by 3% on average."}, "notes": ["In a magnet one shift for all transitions is crude, and those within an ion's own shell, which colour many such crystals, are missing. If p, d or f levels of Cm form a band edge, spin–orbit coupling mixes them, which can shrink the spread between polarisations. r²SCAN misplaces the f levels of Cm, so the transitions from or to them are unreliable.", "Spin–orbit coupling, which is left out, narrows the band gap by an estimated 0.18 eV, and may move the onsets by as much.", "The onsets share the error of HSE06's gap. We have no test on such magnets, and in our tests on four magnetic dioxides of actinides HSE06 missed the measured gap by 0.3 eV on average.", "The remaining notes are on the crystal's structure and ground state.", "Nearly all the compounds of Cm from which the hull is built are copies of like elements' compounds, so a missing competing phase is likelier than usual.", "The gap in r²SCAN is typically 20 to 30% too narrow, by our tests.", "With spin–orbit coupling a gap in r²SCAN is usually too narrow, so it needn't be nearer the real one than the gap without.", "r²SCAN can choose the wrong magnetic order, or give one to a crystal that really has none."], "values": {"refractive_index_at_long_wavelengths": 2.35, "electronic_permittivity": 5.54, "refractive_index_at_589_nm": 2.46, "refractive_index_at_589_nm_by_polarisation": {"across c": 2.5, "along c": 2.39}, "birefringence_at_long_wavelengths": 0.088, "birefringence_at_589_nm": 0.106, "abbe_number": 17, "onset_of_direct_absorption_at_1_per_μm_eV": 3.78, "onset_above_band_gap_eV": 0.4, "onset_of_direct_absorption_at_10_per_μm_eV": 4.16, "direct_absorption_at_589_nm_per_μm": 0, "efficiency_of_an_ideal_solar_cell_0.5_μm_thick_by_direct_absorption_percent": 0.9}, "structure": {"origin_choice": 2, "cell": {"a": 3.977, "c": 8.987}, "sites": [["Li", "2a", 0.75, 0.25, 0], ["Cm", "2c", 0.25, 0.25, 0.3679], ["O", "2b", 0.75, 0.25, 0.5], ["Se", "2c", 0.25, 0.25, 0.8247]], "relaxed_in": "r²SCAN", "starting_structure": "a guess, made by putting other elements into another crystal's structure, with its cell estimated from like compounds, by learned potentials and a fit to DFT's volumes"}, "ground_state": {"method": "r²SCAN", "program": "dft", "energy_above_hull_meV_per_atom": 0, "magnetic_order": "antiferromagnetic"}, "notes_on_the_results": {"notes": ["Every transition is moved up by 0.38 eV, which makes the least direct gap 3.39 eV, as in HSE06. That is also its band gap, to within 0.02 eV.", "The transition across r²SCAN's least direct gap, at Γ, is allowed: its Kane energy 2|p|²/m is 1.12 eV, as a mean over polarisations (1.7 across c and 0.00 along c). That is summed over the 2 transitions within about 0.03 eV of the lowest.", "Direct absorption that is under 1 per μm, but can still matter in a thick piece, begins at the least direct gap of 3.39 eV.", "Some polarisation reaches 1 per μm at 3.62 eV, and at 4.06 eV all of them do, a spread of 0.45 eV. By axis, it is first reached at 3.62 eV across c and 4.06 eV along c.", "Up to 10 eV, the mean ε₂, smoothed by 0.1 eV, has peaks of 8.2 at 4.7 eV and 8.7 at 6.8 eV."]}, "run_times": {"this_property": ["HSE06 single point with band energies (8 atoms, 64 k-points, bands at 4 k-points, spin-polarised): 51 s on 16 vCPUs (AMD EPYC).", "PBEsol+U single point (8 atoms, 16 k-points, spin-polarised): 7 s on 4 vCPUs (Intel Xeon).", "HSE06 single point (8 atoms, 64 k-points, spin-polarised): 23 s on 16 vCPUs (AMD EPYC).", "r²SCAN single point with independent-particle optics, 2 runs (8 atoms, 294 k-points, spin-polarised): 98 s (1 k-point for the optics, 39 empty bands) and 9.6 min (53 empty bands, k·p interpolation between the k-points) on 4 vCPUs (Intel Xeon).", "Together these used 65 vCPU-minutes."]}}